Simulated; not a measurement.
{"formula": "NaCl·2H2O", "space_group": "P2_1/c", "property": "band gap under pressure", "method": {"name": "r²SCAN+rVV10, from cells of slightly less and more volume with the shape and atoms relaxed, at 0 K", "program": "dft", "known_error": "In our tests of r²SCAN on nine mostly stiff crystals without moments, the gap's dE/d ln V was on average 1.0 eV from the measured one and its dE/dP 7 meV per GPa, though a soft crystal's error per GPa can be many times that."}, "notes": ["Its molecules, chains or layers are only weakly bound to one another, so the modulus, and any slope per GPa, is rough.", "The remaining notes are on the crystal's structure and ground state.", "The gap in r²SCAN+rVV10 is typically 20 to 30% too narrow, by our tests."], "values": {"gap_slope_with_pressure_meV_per_GPa": 161, "gap_slope_with_log_volume_eV": -3.62, "least_direct_gap_slope_with_log_volume_eV": -3.62, "hydrostatic_bulk_modulus_GPa": 22.4}, "structure": {"cell": {"a": 6.281, "b": 10.021, "c": 6.423, "beta": 115.24}, "sites": [["Na", "4e", 0.0183, 0.1692, 0.4535], ["O", "4e", 0.2156, 0.6785, 0.8296], ["O", "4e", 0.2319, 0.0101, 0.7345], ["H", "4e", 0.2248, 0.5874, 0.7798], ["H", "4e", 0.2527, 0.0418, 0.8856], ["H", "4e", 0.3744, 0.6955, 0.9451], ["H", "4e", 0.386, 0.5212, 0.2536], ["Cl", "4e", 0.2904, 0.122, 0.2159]], "relaxed_in": "r²SCAN+rVV10", "starting_structure": "a measured one from the Crystallography Open Database"}, "ground_state": {"method": "r²SCAN+rVV10", "program": "dft", "energy_above_hull_meV_per_atom": 6, "band_gap_eV": 5.69, "magnetic_order": "none"}, "notes_on_the_results": {"notes": ["With 2% less and more volume (steps of 0.02 in ln V), and the shape and atoms relaxed, the pressure changes by +0.47 and −0.43 GPa, which is a bulk modulus of 22.4 GPa. Each 1% of volume changes a by 0.43%, b by 0.30% and c by 0.38%, and the angles too.", "The r²SCAN+rVV10 gap changes by +72 meV when squeezed and by −73 meV when stretched, so dE/d ln V is −3.62 eV and dE/dP is 161.5 meV per GPa.", "The least direct gap changes by +72 meV when squeezed and by −73 meV when stretched, so its dE/d ln V is −3.62 eV and its dE/dP is 161.3 meV per GPa."]}, "run_times": {"this_property": ["r²SCAN+rVV10 relaxation in a fixed cell, 9 runs (32 atoms, 108 k-points): from 15 s (1 step) to 33 s (6 steps) on 16 vCPUs, summing to 3.3 min.", "r²SCAN+rVV10 single point with band energies, 3 runs (32 atoms, 32 k-points, bands at 36 k-points): 9 to 10 s each on 16 vCPUs (AMD EPYC), summing to 28 s.", "Together these used 61 vCPU-minutes."]}}